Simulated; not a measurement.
{"formula": "Rb2MnV2O7", "space_group": "P4_2/mnm", "property": "refractive index and optical absorption", "method": {"name": "r²SCAN+U by independent particles, moved to HSE06's gap, without excitons, local fields, phonons or spin–orbit coupling", "program": "dft", "known_error": "We have no test on magnets, and in our tests on 54 other crystals with direct gaps over 1.2 eV, it missed the refractive index measured below the gap by 3% on average."}, "notes": ["In a magnet one shift for all transitions is crude, and those within an ion's own shell, which colour many such crystals, are missing.", "The onsets share the error of HSE06's gap. In our tests on 44 magnetic insulators of 3d metals, HSE06 missed the measured gap, mostly an edge of absorption, by 0.7 eV on average, and was usually too wide.", "The remaining notes are on the crystal's structure and ground state.", "In our tests on oxides of divalent Mn or Ni, the gap in r²SCAN with a U was mostly too narrow, by up to 1.8 eV.", "r²SCAN+U can choose the wrong magnetic order, or give one to a crystal that really has none."], "structure": {"cell": {"a": 8.587, "c": 11.852}, "sites": [["Rb", "4f", 0.1488, 0.1488, 0], ["Rb", "4g", 0.3204, 0.6796, 0], ["Mn", "4d", 0, 0.5, 0.25], ["V", "8j", 0.3606, 0.3606, 0.2149], ["O", "4e", 0, 0, 0.3375], ["O", "8j", 0.36, 0.36, 0.3539], ["O", "16k", 0.0869, 0.6833, 0.3386]], "relaxed_in": "r²SCAN+U (U = 1.7 eV on Mn and 1 eV on V)", "starting_structure": "a calculated one from the Materials Project"}, "values": {"refractive_index_at_long_wavelengths": 1.81, "electronic_permittivity": 3.26, "refractive_index_at_589_nm": 1.85, "refractive_index_at_589_nm_by_polarisation": {"across c": 1.86, "along c": 1.84}, "birefringence_at_long_wavelengths": 0.005, "birefringence_at_589_nm": 0.021, "abbe_number": 22, "onset_of_direct_absorption_at_1_per_μm_eV": 3.77, "onset_above_band_gap_eV": 0.0, "onset_of_direct_absorption_at_10_per_μm_eV": 3.78, "direct_absorption_at_589_nm_per_μm": 0, "efficiency_of_an_ideal_solar_cell_0.5_μm_thick_by_direct_absorption_percent": 0.3}, "ground_state": {"method": "r²SCAN+U", "program": "dft", "energy_above_hull_meV_per_atom": 0, "magnetic_order": "antiferromagnetic"}, "notes_on_the_results": {"notes": ["Every transition is moved up by 1.02 eV, which makes the least direct gap 3.77 eV, as in HSE06. That is also its band gap.", "The transition across r²SCAN+U's least direct gap, at X, is weak: its Kane energy 2|p|²/m is 0.13 eV, as a mean over polarisations (0.19 across c and 0.00 along c). Several states lie at each end, and the Kane energy is summed over those at one end. The first transition at that point whose mean Kane energy is 1 eV or more lies 1.57 eV higher. But absorption is strong just above that gap, so the transition across the least direct gap doesn't describe the edge.", "Some polarisation reaches 1 per μm at 3.77 eV, and at 4.21 eV all of them do, a spread of 0.44 eV. By axis, it is first reached at 3.77 eV across c and 4.21 eV along c. In between, the strongest absorption falls back to 0.00 per μm, at 4.14 eV.", "Up to 11 eV, the mean ε₂, smoothed by 0.1 eV, has 5 peaks, of which the lowest in energy and the most prominent are 1.2 at 4.7 eV, 4.2 at 6.2 eV, 3.7 at 9.0 eV and 3.9 at 9.8 eV."]}, "run_times": {"this_property": ["HSE06 single point with band energies (48 atoms, 8 k-points, bands at 3 k-points, spin-polarised): 51 s on 32 vCPUs (AMD EPYC).", "r²SCAN+U single point with independent-particle optics (48 atoms, 54 k-points, 434 bands, k·p interpolation between the k-points, spin-polarised): 4.1 min on 16 vCPUs (AMD EPYC).", "r²SCAN+U single point with independent-particle optics (48 atoms, 54 k-points, 1 k-point for the optics, 143 empty bands, spin-polarised): 3.3 min on 16 vCPUs (AMD EPYC).", "Together these used 2.4 vCPU-hours."]}}